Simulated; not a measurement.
{"formula": "Ba2SnSbTe5", "space_group": "Cmc2_1", "property": "Mössbauer parameters", "of": {"nucleus": "119Sn"}, "method": {"name": "r²SCAN+rVV10", "program": "dft", "known_error": "In our tests its isomer shifts missed 27 measured ones by 0.12 mm/s on average, and its splittings were typically a quarter off, and too large for tin(II)."}, "notes": ["The parameters are for atoms at rest. Velocities are for the γ ray of 23.87 keV. The splitting has the sign of eQVzz, for the excited level's tabulated quadrupole moment Q of −132 mb (Stone, IAEA, INDC(NDS)-0833, 2021).", "The isomer shift is against CaSnO₃ or SnO₂, from the density at the nucleus by a straight line that is fitted to the measured shifts of 27 sites. How well it ranks similar crystals hasn't been tested.", "Spin–orbit coupling is left out, which can move the gradients at and beside Sn, Sb and Te. In our tests it moved some heavy elements' by next to nothing, and Bi's in Bi₂Se₃ by over half.", "Where the asymmetry is near 1, the signs and Vzz's axis say little."], "values": {"sites": {"Sn": {"isomer_shift_mm_per_s": 2.56, "quadrupole_splitting_mm_per_s": 0.63, "Vzz_1e21_V_per_m2": -6.75, "asymmetry": 0.88, "Vzz_axis": "at 19° to its shortest bond (to Te)"}}}, "structure": {"cell": {"a": 4.902, "b": 20.15, "c": 13.396}, "sites": [["Ba", "4a", 0, 0.1141, 0], ["Ba", "4a", 0, 0.1253, 0.3793], ["Sn", "4a", 0, 0.4361, 0.2382], ["Sb", "4a", 0, 0.2166, 0.6631], ["Te", "4a", 0, 0.0446, 0.6367], ["Te", "4a", 0, 0.2848, 0.0241], ["Te", "4a", 0, 0.3069, 0.3256], ["Te", "4a", 0, 0.357, 0.6877], ["Te", "4a", 0, 0.4977, 0.921]], "relaxed_in": "r²SCAN+rVV10", "starting_structure": "a calculated one from the Alexandria database"}, "ground_state": {"method": "r²SCAN+rVV10", "program": "dft", "energy_above_hull_meV_per_atom": 33, "magnetic_order": "none"}, "notes_on_the_results": {"notes": ["At Sn, a coarser mesh of k-points changes the quadrupole splitting by 0.03 mm/s.", "By Löwdin's projections, Sn's valence shell holds 1.57 s and 2.21 p electrons, of which the p orbital along the axis of Vzz holds 0.78 electrons, and the two across it 0.72 each on average. These counts move charge from anions to cations, so they compare only between sites with like neighbours, and to about 0.03 electron. In our tests an imbalance of under 0.2 electron followed the gradient poorly. In a few test crystals an s electron was worth about +3.6 mm/s of shift, and a p electron −0.4."]}, "run_times": {"this_property": ["r²SCAN+rVV10 single point with electric field gradients, 2 runs (18 atoms): 34 s (144 k-points) and 56 s (375 k-points) on 16 vCPUs (AMD EPYC).", "r²SCAN+rVV10 single point (18 atoms, 144 k-points): 73 s on 16 vCPUs (AMD EPYC).", "Together these used 43 vCPU-minutes."]}}